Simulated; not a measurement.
{"formula": "YCr2Si2C", "space_group": "P4/mmm", "property": "optical response and colour of a metal", "method": {"name": "r²SCAN", "program": "dft", "known_error": "In our tests on 21 metals, its reflectance near 633 nm missed the measured one by 4 percentage points in the median, but by 19 to 28 in copper, TiN and AuAl₂, and in an earlier test by 38 in VN."}, "notes": ["The spectrum is that of independent particles, without local fields or spin–orbit coupling. The free electrons' damping isn't calculated, but taken as 0.1 eV. The transitions between bands are smeared by 0.1 eV, and their lifetimes, which would smooth peaks and dips, are left out.", "A reflectance is a flat surface's at normal incidence, and the colour is that of its mirror reflection in daylight. They and ε are means over polarisations. The film is free-standing and has that mean ε, and the sunlight is AM1.5G. The sphere is far smaller than the wavelength, and a value for a range is a mean over photon energy. The dip is the lowest clear local minimum from 390 to 750 nm, and its place is only rough.", "These are the figures of the magnetic order that is given, and can change much with that order. The plasma energy and colour can be far off if the moments are false.", "The lowest plasmon is taken as the first energy at which ε₁ rises through zero with an ε₂ under 2, or under 5 if that zero is sharp. The strongest peak of energy loss can lie far higher. Over 8 eV ε₁ often grazes zero, so the plasmon can be many eV wide, and another zero could have counted. Its energy hasn't been tested against measurement.", "The remaining notes are on the crystal's structure and ground state.", "r²SCAN puts the magnetic metals Cr, Fe and Co too low in energy beside many of their compounds, so one that has been made can seem unstable, most of all where that element is among its competing phases.", "r²SCAN can give a metal moments that are too large, or that the real one lacks, and can choose the wrong order."], "values": {"unscreened_plasma_energy_of_free_electrons_eV": 2.58, "least_unscreened_plasma_energy_over_polarisations_eV": 2.3, "polarisation_of_plasmon_and_onset": "across c", "lowest_plasmon_eV": 17.79, "interband_onset_eV": null, "reflectance_percent": {"450 nm": 46, "550 nm": 48, "633 nm": 44, "650 nm": 46}, "permittivity_at_633_nm": {"ε1": 4.8, "ε2": 14}, "dip_in_reflectance": {"wavelength_nm": 610, "reflectance_percent": 44}, "interband_ε2": {"0.5 eV": 57, "0.75 eV": 53, "1 eV": 35, "1.25 eV": 23, "1.5 eV": 21, "2 eV": 14, "3 eV": 14, "5 eV": 11}, "colour_CIELAB": {"L*": 74, "a*": -3, "b*": 0, "C*": 3}, "sunlight_absorbed_by_an_opaque_piece_percent": 48, "daylight_through_a_10_nm_film_percent": 26, "width_of_hyperbolic_range_eV": 0.0, "absorption_of_a_small_sphere_in_water_um2_per_um3": {"400 to 700 nm": 13, "700 to 1350 nm": 5.9}, "mean_interband_ε2_from_800_to_2500_nm": 37}, "structure": {"cell": {"a": 3.949, "c": 5.343}, "sites": [["Y", "1a", 0, 0, 0], ["Cr", "2e", 0, 0.5, 0.5], ["Si", "2h", 0.5, 0.5, 0.2229], ["C", "1b", 0, 0, 0.5]], "relaxed_in": "r²SCAN", "starting_structure": "a calculated one from the Materials Project"}, "ground_state": {"method": "r²SCAN", "program": "dft", "energy_above_hull_meV_per_atom": 21, "magnetic_order": "antiferromagnetic"}, "notes_on_the_results": {"notes": ["The free electrons' plasma energy is 2.58 eV (2.7 across c and 2.3 along c). The plasmon is given for light polarised across c, where the crystal conducts best. That polarisation's ε₁ first rises through zero at 0.44 eV, but with an ε₂ of 54 that is too damped to count as a plasmon. The lowest zero that is sharp, or has little loss, is the plasmon at 17.79 eV.", "For light polarised across c, the ε₂ of the transitions between bands is already over 1 at 0.3 eV, the lowest energy that is looked at, so no onset is given. A clear window, in which it stays under 1 just above the plasmon, is looked for only where the plasmon lies under 5 eV.", "At 633 nm, depending on the polarisation, it reflects 42% across c and 49% along c, a contrast of 6 points by the unrounded values.", "The absorption of a small sphere of it in water has no strong, clear peak between 0.5 and 5 eV, but rises to 45 μm² per μm³ by 5 eV. The sphere's plasmon needs ε₁ near −3.5 and a small ε₂.", "From 4.72 eV to 5.42 eV, ε₁ is negative for one polarisation and positive for another, and that is the widest of several such stretches. But to count as hyperbolic it has to be larger in size than ε₂ in both, and no such range is 0.05 eV wide. Within that stretch it comes nearest at 4.82 eV, where ε is −1.7 + 14i across c and 1.2 + 10i along c."]}, "run_times": {"this_property": ["r²SCAN single point with independent-particle optics (12 atoms, 588 k-points, 147-point k-mesh for the optics, 134 bands, k·p interpolation between the k-points, spin-polarised): 42 s on 16 vCPUs (AMD EPYC)."]}}